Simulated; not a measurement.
{"formula": "CaRu2Zn3", "space_group": "P6/mmm", "property": "Mössbauer parameters", "of": {"nucleus": "99Ru"}, "method": {"name": "r²SCAN", "program": "dft", "known_error": "In our tests its isomer shifts missed 11 measured ones by 0.06 mm/s on average, of a range of 1.9."}, "notes": ["The parameters are for atoms at rest. Velocities are for the γ ray of 89.4 keV. The coupling is eQVzz, for the excited level's tabulated quadrupole moment Q of +231 mb (Stone, IAEA, INDC(NDS)-0833, 2021).", "The isomer shift is against Ru metal, from the density at the nucleus by a straight line that is fitted to the measured shifts of 11 sites. Four of those are complex ions, which we calculated in salts of our own choice. We haven't compared this nucleus's calculated couplings with measured ones."], "structure": {"cell": {"a": 5.246, "c": 4.165}, "sites": [["Ca", "1a", 0, 0, 0], ["Ru", "2c", "1/3", "2/3", 0], ["Zn", "3g", 0.5, 0, 0.5]], "relaxed_in": "r²SCAN", "starting_structure": "a calculated one from the Alexandria database"}, "values": {"sites": {"Ru": {"isomer_shift_mm_per_s": -0.4, "quadrupole_coupling_mm_per_s": -0.67, "Vzz_1e21_V_per_m2": -8.68, "asymmetry": 0, "Vzz_axis": "along c"}}}, "ground_state": {"method": "r²SCAN", "program": "dft", "energy_above_hull_meV_per_atom": 69, "magnetic_order": "none"}, "notes_on_the_results": {"notes": ["By Löwdin's projections, Ru's d orbitals hold 7.84 electrons, and dxy + dx²−y² − (dxz + dyz)/2 − dz² is −0.28, with z along the axis of Vzz. These counts move charge from anions to cations, so they compare only between sites with like neighbours, and to about 0.03 electron. A positive imbalance makes Vzz more positive, but uneven p orbitals, which aren't counted, often outweigh it."]}, "run_times": {"this_property": ["r²SCAN single point with electric field gradients (6 atoms, 5,120 k-points): 8 s on 16 vCPUs (AMD EPYC).", "r²SCAN single point with electric field gradients (6 atoms, 2,160 k-points): 16 s on 4 vCPUs (AMD EPYC).", "r²SCAN single point (6 atoms, 1,200 k-points): 11 s on 4 vCPUs (AMD EPYC).", "Together these used 3.9 vCPU-minutes."]}}